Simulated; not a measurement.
{"formula": "MgAg12In3", "space_group": "P4/mmm", "property": "optical response and colour of a metal", "method": {"name": "r²SCAN", "program": "dft", "known_error": "In our tests on 21 metals, its reflectance near 633 nm missed the measured one by 4 percentage points in the median, but by 19 to 28 in copper, TiN and AuAl₂, and in an earlier test by 38 in VN."}, "notes": ["The spectrum is that of independent particles, without local fields or spin–orbit coupling. The free electrons' damping isn't calculated, but taken as 0.1 eV. The transitions between bands are smeared by 0.1 eV, and their lifetimes, which would smooth peaks and dips, are left out.", "A reflectance is a flat surface's at normal incidence, and the colour is that of its mirror reflection in daylight. They and ε are means over polarisations. The film is free-standing and has that mean ε, and the sunlight is AM1.5G. The sphere is far smaller than the wavelength, and a value for a range is a mean over photon energy. The dip is the lowest clear local minimum from 390 to 750 nm, and its place is only rough.", "r²SCAN puts the filled d bands of Ag too high, so any transitions from them begin too low, in a true metal by some tenths of an eV.", "The lowest plasmon is taken as the first energy at which ε₁ rises through zero with an ε₂ under 2, or under 5 if that zero is sharp."], "values": {"unscreened_plasma_energy_of_free_electrons_eV": 7.57, "least_unscreened_plasma_energy_over_polarisations_eV": 7.16, "polarisation_of_plasmon_and_onset": "none, as they are those of the mean ε", "lowest_plasmon_eV": null, "interband_onset_eV": null, "reflectance_percent": {"450 nm": 63, "550 nm": 79, "633 nm": 87, "650 nm": 88}, "permittivity_at_633_nm": {"ε1": -19, "ε2": 6.2}, "dip_in_reflectance": {"wavelength_nm": 440, "reflectance_percent": 62}, "interband_ε2": {"0.5 eV": 86, "0.75 eV": 31, "1 eV": 14, "1.25 eV": 11, "1.5 eV": 11, "2 eV": 5.2, "3 eV": 6.4, "5 eV": 3.3}, "plasmonic_quality_−ε1/ε2_at_633_nm": 3.0, "colour_CIELAB": {"L*": 92, "a*": 2, "b*": 12, "C*": 12}, "sunlight_absorbed_by_an_opaque_piece_percent": 16, "daylight_through_a_10_nm_film_percent": 41, "width_of_hyperbolic_range_eV": 0.0, "absorption_of_a_small_sphere_in_water_um2_per_um3": {"400 to 700 nm": 22, "700 to 1350 nm": 1.5}, "mean_interband_ε2_from_800_to_2500_nm": 24}, "structure": {"cell": {"a": 4.2, "c": 16.438}, "sites": [["Mg", "1a", 0, 0, 0], ["Ag", "1c", 0.5, 0.5, 0], ["Ag", "1d", 0.5, 0.5, 0.5], ["Ag", "2h", 0.5, 0.5, 0.2478], ["Ag", "4i", 0, 0.5, 0.1214], ["Ag", "4i", 0, 0.5, 0.3736], ["In", "1b", 0, 0, 0.5], ["In", "2g", 0, 0, 0.2469]], "relaxed_in": "r²SCAN", "starting_structure": "a calculated one from the Alexandria database"}, "ground_state": {"method": "r²SCAN", "program": "dft", "energy_above_hull_meV_per_atom": 9, "magnetic_order": "none"}, "notes_on_the_results": {"notes": ["The free electrons' plasma energy is 7.57 eV (7.8 across c and 7.2 along c). The mean ε₁ first rises through zero at 7.48 eV, but with an ε₂ of 2.2 that is too damped to count as a plasmon. With such a loss a zero counts only if its width is under a fifth of its energy, and this one's width is more than that energy. The mean ε has no plasmon up to 21 eV.", "Up to 8 eV, the mean ε₂ of the transitions between bands has a local peak of 7.0 at 2.9 eV. It is already over 1 at 0.3 eV, the lowest energy that is looked at, so no onset is given.", "The absorption of a small sphere of it in water has no strong, clear peak between 0.5 and 5 eV, but rises to 119 μm² per μm³ by 5 eV. The sphere's plasmon needs ε₁ near −3.5 and a small ε₂."]}, "run_times": {"this_property": ["r²SCAN single point with independent-particle optics (16 atoms, 200 k-points, 228 bands, k·p interpolation between the k-points): 2.8 min on 4 vCPUs (AMD EPYC)."]}}